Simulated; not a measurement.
{"formula": "Y6Te2Se", "space_group": "C2/m", "property": "magnetic ground state among collinear orders", "method": {"name": "r²SCAN+rVV10", "program": "dft", "known_error": "On metals with no moment on V to Ni or in an f shell in our tests, it told rightly whether a magnet has a net moment or is an antiferromagnet in 4 of 7, gave moments to 7 of 18 that have no magnetic order, and made weak magnets' moments several times too large. Its competing phases and elements may have used any of our builds. Put on one zero, their energies agreed within 0.13 meV per atom in nine of ten, but about one magnetic run in fifty ended in another state."}, "notes": ["The values leave out spin–orbit coupling."], "structure": {"cell": {"a": 12.464, "b": 4.063, "c": 9.943, "beta": 92.91}, "sites": [["Y", "4i", 0.0551, 0, 0.2777], ["Y", "4i", 0.3574, 0, 0.0609], ["Y", "4i", 0.3606, 0, 0.4528], ["Te", "4i", 0.2534, 0, 0.7511], ["Se", "2a", 0, 0, 0]], "relaxed_in": "r²SCAN+rVV10", "starting_structure": "a calculated one from the Alexandria database"}, "values": {"magnetic_order": "none", "kind_of_order_is_decided_in_this_method": true, "net_moment_μB_per_formula_unit": 0.0}, "ground_state": {"method": "r²SCAN+rVV10", "program": "dft", "energy_above_hull_meV_per_atom": 34}, "notes_on_the_results": {"notes": ["No lower state came from starting with parallel or opposed spins. The first, coarse run had moments, which died in the relaxation."]}}